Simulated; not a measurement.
{"formula": "PbSnBr4", "space_group": "C2/m", "property": "effective masses", "method": {"name": "r²SCAN+rVV10 without spin–orbit coupling or phonons, as the bare bands' conductivity masses, averaged over each edge's carriers at 300 K", "program": "The DFT code and BoltzTraP2 26.3.1", "known_error": "Without spin–orbit coupling, masses in compounds of Tl, Pb, Bi, Po or At can be far off, and in our tests on two lead chalcogenides were about four times the measured ones or more."}, "notes": ["The layers lie in the bc plane.", "A carrier's mass is the harmonic mean over directions.", "The distance to the next band is the least at one k-point, among the states within 0.1 eV of the edge.", "Spin–orbit coupling on its heavy atoms can change the masses markedly.", "Coordinates of k are in the reciprocal axes of the conventional cell.", "The remaining notes are on the crystal's structure and ground state.", "Without spin–orbit coupling, the gap in r²SCAN+rVV10 of a halide of Tl or Pb is typically about 10% too narrow.", "With spin–orbit coupling a gap in r²SCAN+rVV10 is usually too narrow, so it needn't be nearer the real one than the gap without."], "values": {"electron_mass_mₑ": 0.43, "electron_masses_by_direction_mₑ": {"along b": 0.32, "along c": 0.33, "normal to the bc plane": 1.3}, "electron_mass_within_layers_mₑ": 0.33, "electron_density_of_states_mass_mₑ": 0.49, "effective_density_of_conduction_states_at_300_K_per_cm3": 8.6e+18, "conduction_bottom_at": "zone-boundary point k = (1, 0, 0)", "distance_to_the_next_conduction_band_eV": 0.78, "hole_mass_mₑ": 1.2, "hole_masses_by_direction_mₑ": {"along b": 0.84, "at 11° from a": 0.93, "at 11° from the normal to the ab plane": 3.3}, "hole_mass_within_layers_mₑ": 1.1, "hole_density_of_states_mass_mₑ": 2.0, "effective_density_of_valence_states_at_300_K_per_cm3": 7.3e+19, "valence_top_at": "near k = (0, 0.34, 0)", "distance_to_the_next_valence_band_eV": 0.53}, "structure": {"cell": {"a": 14.687, "b": 4.35, "c": 7.53, "beta": 120.81}, "sites": [["Pb", "2a", 0, 0, 0], ["Sn", "2d", 0, 0.5, 0.5], ["Br", "4i", 0.1324, 0, 0.4701], ["Br", "4i", 0.3669, 0, 0.0381]], "relaxed_in": "r²SCAN+rVV10", "starting_structure": "a calculated one from the Alexandria database"}, "ground_state": {"method": "r²SCAN+rVV10", "program": "dft", "energy_above_hull_meV_per_atom": 48, "magnetic_order": "none"}, "run_times": {"this_property": ["r²SCAN+rVV10 single point with band energies, 3 runs (6 atoms, 48 k-points): from 9 s (bands at 1 k-point) to 18 s (bands at 72 k-points) on 4 vCPUs (Intel Xeon), summing to 41 s.", "r²SCAN+rVV10 single point with band energies, 4 runs (6 atoms, 48 k-points): from 6 s to 17 s (both of those: bands at 320 k-points) on 16 vCPUs, summing to 45 s.", "BoltzTraP2, band interpolation and Boltzmann transport (6 atoms, 2 bands, 630 irreducible k-points): 24 s on 4 vCPUs (Intel Xeon).", "Together these used 16 vCPU-minutes."]}}